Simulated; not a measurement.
{"formula": "ZnSn2O5", "space_group": "Cmcm", "property": "point defect", "of": {"defect": "Sb on Sn's site"}, "method": {"name": "DD-RSH-CAM supercell at one k-point, with the atoms held where r²SCAN left them after a search in PBEsol, and corrected for its size", "program": "VASP 6.6.1, with our DFT code for the band gap and the permittivities, and pydefect 0.10.1 for the correction", "known_error": "Seventeen donors' levels were 0.19 eV from measured ones on average, but the six deeper than 0.1 eV were 0.4 off and the worst 1.7."}, "notes": ["Charges from +1 to −1 were calculated, in a supercell of 80 atoms whose images lie 10.3 Å apart. There, at one mean-value k-point, away from Γ, VASP relaxed eleven defect structures with PBEsol, and then, with r²SCAN, the best at each charge that the defect held. A relaxation stops, often at its first step in the second functional, once it is predicted to gain under 4 meV more in the first or 8 meV in the second, and that gain is counted. One that runs out of steps may have up to 50 meV left. The size correction (after Kumagai and Oba) uses a static permittivity of 9.2 to 15.7 by axis.", "VASP then ran DD-RSH-CAM on three of the defect's structures and on the perfect cell, with the atoms held. Those are the states that were stable in r²SCAN or might become so, and the hybrid hasn't tested any other charge. The valence-band top is the perfect cell's highest level, moved by r²SCAN's step from its k-point to the true top, and the gap of 4.3 eV is DD-RSH-CAM's by our DFT code. These values leave out spin–orbit coupling, which hardly changes the ground state's gap. DD-RSH-CAM's share of exact exchange falls from 100% at short range to 26% at long range, which is the inverse of the crystal's electronic permittivity, and is half way between at 0.3 Å.", "Only the nearest neighbours are listed, so longer bonds may be left out.", "The remaining notes are on the crystal's structure and ground state.", "The gap of an oxide of Zn, Cd, In or tetravalent Sn in r²SCAN is often half the real one."], "caution": "Some of these results are doubtful; see the notes after them.", "values": {"host_band_gap_eV": 4.29, "stable_charges": [1, 0], "transition_levels": [{"charges": "+1/0", "above_valence_band_eV": 4.27, "below_conduction_band_eV": 0.02, "kind": "shallow donor"}]}, "structure": {"cell": {"a": 3.937, "b": 10.326, "c": 10.28}, "sites": [["Zn", "4c", 0, 0.1823, 0.25], ["Sn", "8f", 0, 0.1368, 0.567], ["O", "4c", 0, 0.7752, 0.25], ["O", "8f", 0, 0.0513, 0.1135], ["O", "8f", 0, 0.3076, 0.06]], "relaxed_in": "r²SCAN", "starting_structure": "a calculated one from the Alexandria database"}, "ground_state": {"method": "r²SCAN", "program": "our DFT code", "energy_above_hull_meV_per_atom": 85, "magnetic_order": "none"}, "notes_on_the_results": {"notes": ["As the Fermi level rises through the gap, the defect's charge goes from +1 to 0. (+1/0) is shallow: no deeper state of its electron was found, and a hydrogen-like model with a calculated band mass of 0.25 free-electron masses binds it by roughly 0.022 eV. No negative state was found to be stable in the gap (though the crossing (+1/−1) lies only 0.23 eV inside the conduction band).", "Counting from the valence-band top, the study from r²SCAN's energies, in HSE06's gap of 2.7 eV, has (+1/0) shallow, about 0.022 eV from the conduction-band bottom by a hydrogen-like model.", "At a charge of +1, it has 6 O at 1.94 to 2.08 Å, where Sn had 6 O at 2.00 to 2.19 Å.", "In DD-RSH-CAM some of the charge is in a band at a charge of 0, so that state is left out.", "At a charge of −1, DD-RSH-CAM leaves a force of 0.9 eV/Å, net of any in the perfect cell, on an atom of a localised state that misses being stable by 0.48 eV, so that state might gain up to some tenths of an eV by relaxing.", "At a charge of −1 the extra electrons spread widely from each of the search's usual starting structures that settled in PBEsol, whose conduction band lies too low. So four distorted starting structures were relaxed again at a k-point where that band lies 1.15 eV higher. The lowest structure that kept those electrons localised was relaxed in r²SCAN at the usual k-point, and kept them there too.", "These further numbers aren't settled. A state at a charge of 0 isn't counted, since some of the charge is in a band. If it is counted, then by DD-RSH-CAM's own states, at +1, 0 and −1, (+1/0) lies 0.24 eV inside the conduction band. The energy of so spread an electron depends on the cell. At its one k-point, the perfect crystal's lowest empty level lies 0.82 eV above the conduction-band bottom, and the electron gains up to 0.45 eV by exchange with itself.", "A shallow level's depth isn't the hybrid's own, since the model takes its mass and permittivity from the study in r²SCAN. In our tests on nine oxides of Zn, Cd or main-group metals, DD-RSH-CAM's gap was always wider than the measured one, by 0.7 eV on average. So this gap may be too wide, and levels may lie nearer one edge or both than is given."]}, "run_times": {"this_property": ["Our DFT code, r²SCAN DFPT permittivity and Born charges with their ground state (16 atoms, 80 k-points, further k-points of its own for the field's response): 52 s on 16 vCPUs (AMD EPYC).", "Our DFT code, RPA@r²SCAN dielectric matrix at one q-point with its ground state (16 atoms, 3 k-points, 872 empty bands, 150 eV screening cutoff): 14 s on 16 vCPUs (AMD EPYC).", "Our DFT code, DD-RSH-CAM single point (16 atoms, 81 k-points): 69 s on 16 vCPUs (Intel Xeon).", "Our DFT code, DD-RSH-CAM's screened stand-in single point with band energies (16 atoms, 81 k-points, bands at 3 k-points): 78 s on 16 vCPUs (AMD EPYC).", "Our DFT code, r²SCAN single point (16 atoms, 48 k-points): 11 s on 4 vCPUs (Intel Xeon Platinum 8259CL).", "Our DFT code, HSE06 single point with band energies (16 atoms, 81 k-points, bands at 3 k-points): 83 s on 16 vCPUs (Intel Xeon).", "Our DFT code, r²SCAN single point with band energies (16 atoms, 96 k-points, bands at 4 k-points): 12 s on 4 vCPUs (Intel Xeon 6975P-C).", "Our DFT code, r²SCAN DFPT Γ-point phonons, permittivity and Born charges with their ground state (16 atoms, 80 k-points, further k-points of its own for the field's response): 6.0 min on 4 vCPUs (Intel Xeon Platinum 8488C).", "pydefect, finite-size charge corrections, 16 runs: 2 to 5 s each on 4 vCPUs (AMD EPYC), summing to 50 s.", "Its runs, timed or not, include those on the perfect crystal, and the semilocal search for the defect's structures."]}}